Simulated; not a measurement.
{"formula": "BaGe2S5", "space_group": "Fd-3m", "property": "spin–orbit splittings at the band edges", "method": {"name": "r²SCAN with spin–orbit coupling", "program": "dft", "known_error": "In our tests on 11 semiconductors with no atom heavier than tellurium, r²SCAN's split-off energies were typically 5% under the measured ones (in Carrier and Wei, arXiv:cond-mat/0403409), while its gaps are usually too narrow, and its spin splittings have had only one test against measurement (Sakano et al., arXiv:1205.3005)."}, "notes": ["The bands, and so the gap, were made self-consistent with spin–orbit coupling, with no atom moved.", "The crystal has an inversion, which with time reversal keeps every level twofold, so no band's spins are split.", "The remaining notes are on the crystal's structure and ground state.", "The gap in r²SCAN+rVV10 is typically 20 to 30% too narrow, by our tests."], "values": {"r²SCAN_gap_without_the_coupling_eV": 2.65, "r²SCAN_gap_with_the_coupling_eV": 2.65, "valence_top_at": "L", "conduction_bottom_at": "L", "valence_spin_splitting_meV": 0, "valence_spin_splitting_coefficient_α_eV_Å": 0, "conduction_spin_splitting_meV": 0, "conduction_spin_splitting_coefficient_α_eV_Å": 0}, "structure": {"origin_choice": 2, "cell": {"a": 14.936}, "sites": [["Ba", "16c", 0, 0, 0], ["Ge", "32e", 0.2913, 0.2913, 0.2913], ["S", "32e", 0.2083, 0.2083, 0.2083], ["S", "48f", 0.4501, 0.125, 0.125]], "relaxed_in": "r²SCAN+rVV10", "starting_structure": "a measured one from the Crystallography Open Database"}, "ground_state": {"method": "r²SCAN+rVV10", "program": "dft", "energy_above_hull_meV_per_atom": 0, "magnetic_order": "none"}, "notes_on_the_results": {"notes": ["Without the coupling, neither edge is a threefold level that lies clear of the other bands, so no split-off energy is given."]}, "run_times": {"this_property": ["r²SCAN single point, 2 runs (32 atoms): 14 s (16 k-points) and 20 s (4×4×4 k-mesh) on 4 vCPUs (AMD EPYC).", "r²SCAN single point with band energies (32 atoms, 16 k-points, bands at 8 k-points): 11 s on 16 vCPUs (AMD EPYC).", "r²SCAN single point with band energies (32 atoms, 16 k-points, bands at 4 k-points): 21 s on 4 vCPUs (AMD EPYC).", "r²SCAN+SOC single point with band energies (32 atoms, 16 k-points, with a search for the band edges over many further k-points): 29 s on 16 vCPUs (AMD EPYC).", "Together these used 14 vCPU-minutes."]}}